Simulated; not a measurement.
{"formula": "Pt2AgGa2", "space_group": "P4/mbm", "property": "plasma frequency and Fermi velocity", "method": {"name": "r²SCAN", "program": "The DFT code and BoltzTraP2 26.3.1", "known_error": "In our tests on 28 metals, its plasma frequencies missed the measured ones by 13% in the median and were mostly too high, most of all in the magnets Fe and FeSn, at 1.7 and 2.6 times the measured."}, "notes": ["BoltzTraP2 interpolated the bands from 345 irreducible k-points. The sums over the Fermi surface are at 300 K, without spin–orbit coupling. The plasma frequency is Drude's, unscreened. All electrons are taken to have one mean free path λ, which isn't calculated. Correlations that make electrons heavier are left out."], "values": {"plasma_frequency_eV": 5.47, "rms_fermi_velocity_1e5_m_per_s": 9.33, "resistivity_times_mean_free_path_1e-16_ohm_m2": 16.8, "lowest_plasma_frequency_eV": 4.99, "highest_plasma_frequency_eV": 5.7, "resistivity_times_mean_free_path_along_best_axis_1e-16_ohm_m2": 15.7, "resistivity_times_mean_free_path_along_worst_axis_1e-16_ohm_m2": 19.3}, "structure": {"cell": {"a": 7.471, "c": 2.821}, "sites": [["Pt", "4g", 0.144, 0.644, 0], ["Ag", "2a", 0, 0, 0], ["Ga", "4h", 0.3459, 0.8459, 0.5]], "relaxed_in": "r²SCAN", "starting_structure": "a calculated one from the Alexandria database"}, "ground_state": {"method": "r²SCAN", "program": "dft", "energy_above_hull_meV_per_atom": 54, "magnetic_order": "none"}, "notes_on_the_results": {"notes": ["The plasma frequency is 5.70 eV in the ab plane and 4.99 along c, with a root mean square of 5.47. On their own k-mesh, these sums have 0.21 states per eV and atom at the Fermi level.", "The resistivity times λ is 15.7 × 10⁻¹⁶ Ω m² in the ab plane and 19.3 along c, with a harmonic mean of 16.8."]}, "run_times": {"this_property": ["r²SCAN single point with band energies (10 atoms, 288 k-points, bands at 60 k-points): 17 s on 4 vCPUs (AMD EPYC).", "r²SCAN single point with band energies, 4 runs (10 atoms, 288 k-points): from 11 s (bands at 147 k-points) to 19 s (bands at 320 k-points) on 16 vCPUs (AMD EPYC), summing to 61 s.", "BoltzTraP2, band interpolation and Boltzmann transport, 3 runs (10 atoms, 6 bands): from 10 s (60 irreducible k-points) to 12 s (345 irreducible k-points) on 4 vCPUs (Intel Xeon), summing to 33 s.", "Together these used 20 vCPU-minutes."]}}